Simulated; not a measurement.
{"formula": "BaNiAu11", "space_group": "C2/m", "property": "Bader charges", "method": {"name": "r²SCAN, with Bader's analysis of the density", "program": "our DFT code", "known_error": "In our tests on over 100 crystals, our DFT code's and VASP's mean charges of an element differed by 0.01 e in the median, and by about 0.3 e at most, in perchlorates, where our DFT code's match a calculation with all the electrons."}, "notes": ["Sites are numbered by element in the order of the structure's list, and are given only where an element's atoms differ by 0.05 e or more.", "A Bader charge is not an oxidation state: in a salt it's usually smaller, and in an alloy it also counts how the atoms share the space.", "Our own script averages the atoms' charges, and gives any maximum of the density on a bond between two like atoms of a non-metal or metalloid to those atoms.", "Electrons between the atoms, as in an electride, count as an atom's unless the density has a maximum there.", "The values leave out spin–orbit coupling."], "caution": "The crystal's structure or ground state is in some doubt; see the notes after the results.", "values": {"mean_charges_e": {"Ba": 1.4, "Ni": 0.35, "Au": -0.16}, "charges_of_unlike_sites_e": {"Au1": -0.16, "Au2": -0.13, "Au3": -0.19, "Au4": -0.14}, "mean_basin_volumes_Å3": {"Ba": 22.9, "Ni": 11.7, "Au": 19.5}}, "structure": {"cell": {"a": 5.642, "b": 13.157, "c": 7.274, "beta": 112.89}, "sites": [["Ba", "2a", 0, 0, 0], ["Ni", "2c", 0, 0, 0.5], ["Au", "2d", 0, 0.5, 0.5], ["Au", "4e", 0.25, 0.25, 0], ["Au", "8j", 0.1202, 0.392, 0.2247], ["Au", "8j", 0.1509, 0.1704, 0.3599]], "relaxed_in": "r²SCAN", "starting_structure": "a calculated one from the Alexandria database"}, "ground_state": {"method": "r²SCAN", "program": "our DFT code", "energy_above_hull_meV_per_atom": 34, "magnetic_order": "antiferromagnetic"}, "notes_on_the_results": {"notes": ["The remaining notes are on the crystal's structure and ground state.", "DFT often gives a metal weak moments that the real one lacks, so this one's may not be real."]}, "run_times": {"this_property": ["Our DFT code, r²SCAN single point with Bader charges (26 atoms, 192 k-points, spin-polarised): 9.9 min on 16 vCPUs (Intel Xeon)."]}}